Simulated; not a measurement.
{"formula": "AgCuGa2O4", "space_group": "P-6m2", "property": "phonon spectrum", "method": {"name": "harmonic phonons by finite displacements in r²SCAN", "program": "The DFT code for the forces and phonopy 4.13 for the interpolation, with our own scripts for the force constants and sums", "known_error": "In our tests of r²SCAN on insulators without moments, the highest optical frequency at Γ, without any longitudinal shift, was typically 1.3% from the measured one (91 crystals) and the entropy at 298 K 1.2% (62), with nine in ten within about 6 and 4%, but one soft polar mode was 30% too low."}, "notes": ["The force constants are from frozen waves at 8 distinct wavevectors, on a superlattice that is at least 11 Å across.", "The LO–TO splitting is from Born charges and ε∞ found by perturbation theory with r²SCAN.", "The optical frequencies at Γ are without the shift of the longitudinal modes.", "The sums over the modes are given whether or not the crystal survives to each temperature, and leave out anharmonicity and thermal expansion.", "An instability between the calculated wavevectors could be missed, as could a weak one to a uniform strain.", "The Debye temperature is that of a Debye spectrum with the same mean frequency, and can lie far from the usual one, which rests on the sound waves.", "The dispersion's lines are in the reciprocal axes of the conventional cell, and run from Γ up to the wave that doubles the primitive cell. A point with * is interpolated, which is least sure for the lowest branches, and can make a real mode imaginary. At ζ = 0 the longitudinal modes have their shift for that direction.", "The remaining notes are on the crystal's structure and ground state.", "r²SCAN binds monovalent Cu in oxides too weakly against divalent Cu and the metal, by about 0.1 eV for each Cu atom in our test against measurement. So it makes Cu₂O unstable against CuO and Cu, though the real one is stable.", "r²SCAN puts Cu's and Ag's filled d levels too high, so such a compound's gap is typically 0.8 to 1.5 eV too narrow, and can close."], "values": {"has_imaginary_modes": false, "highest_frequency_cm-1": 758, "optical_frequencies_at_gamma_cm-1": [44, 44, 66, 66, 122, 122, 214, 220, 330, 361, 361, 365, 365, 372, 372, 387, 387, 577, 666, 718, 740], "highest_longitudinal_frequency_at_gamma_cm-1": 758, "frequencies_at_zone_boundary_cm-1": {"A": [20, 20, 29, 29, 74, 74, 113, 118, 120, 120, 273, 321, 362, 362, 364, 364, 373, 373, 386, 386, 666, 693, 719, 758], "M": [84, 86, 104, 129, 139, 167, 173, 186, 188, 224, 341, 351, 359, 364, 451, 463, 464, 473, 500, 506, 595, 610, 645, 677], "L": [84, 85, 104, 128, 147, 159, 176, 187, 188, 225, 348, 352, 356, 356, 455, 456, 460, 484, 496, 509, 590, 611, 648, 676]}, "dispersion_cm-1": {"(ζ, 0, 0)": {"ζ = 0": [0, 0, 0, 44, 44, 66, 66, 122, 122, 214, 220, 330, 361, 361, 365, 365, 372, 382, 387, 523, 577, 666, 718, 740], "ζ = 1/8*": [32, 48, 71, 76, 83, 92, 124, 128, 151, 214, 215, 316, 348, 365, 385, 390, 402, 405, 436, 529, 577, 625, 700, 730], "ζ = 1/4": [69, 75, 95, 96, 102, 137, 152, 182, 197, 246, 246, 291, 341, 362, 420, 429, 432, 434, 499, 525, 586, 587, 676, 710], "ζ = 3/8*": [80, 89, 103, 116, 122, 174, 177, 178, 183, 238, 320, 331, 340, 363, 443, 453, 456, 461, 509, 510, 590, 604, 655, 688], "ζ = 1/2": [84, 86, 104, 129, 139, 167, 173, 186, 188, 224, 341, 351, 359, 364, 451, 463, 464, 473, 500, 506, 595, 610, 645, 677]}, "(ζ, ζ, 0)": {"ζ = 0": [0, 0, 0, 44, 44, 66, 66, 122, 122, 214, 220, 330, 361, 361, 365, 365, 372, 382, 387, 523, 577, 666, 718, 740], "ζ = 1/6*": [78, 87, 94, 100, 107, 167, 170, 184, 201, 252, 258, 286, 372, 391, 398, 418, 437, 447, 514, 536, 576, 589, 668, 702], "ζ = 1/4": [89, 97, 100, 120, 127, 167, 173, 214, 240, 249, 308, 320, 404, 417, 427, 434, 457, 462, 527, 535, 581, 602, 644, 677], "ζ = 1/3*": [91, 94, 114, 114, 152, 154, 161, 209, 289, 292, 294, 305, 423, 429, 438, 454, 456, 457, 530, 541, 581, 606, 637, 668], "ζ = 1/2": [84, 86, 104, 129, 139, 167, 173, 186, 188, 224, 341, 351, 359, 364, 451, 463, 464, 473, 500, 506, 595, 610, 645, 677]}, "(0, 0, ζ)": {"ζ = 0": [0, 0, 0, 44, 44, 66, 66, 122, 122, 214, 220, 332, 361, 361, 365, 365, 372, 372, 387, 387, 666, 694, 718, 758], "ζ = 1/8*": [6, 6, 29, 42, 42, 67, 67, 121, 121, 194, 238, 331, 361, 361, 365, 365, 372, 372, 387, 387, 666, 694, 718, 758], "ζ = 1/4*": [12, 12, 37, 37, 58, 70, 70, 121, 121, 169, 255, 327, 362, 362, 365, 365, 373, 373, 387, 387, 666, 694, 718, 758], "ζ = 3/8*": [17, 17, 32, 32, 73, 73, 87, 120, 120, 143, 268, 323, 362, 362, 364, 364, 373, 373, 386, 386, 666, 693, 719, 758], "ζ = 1/2": [20, 20, 29, 29, 74, 74, 113, 118, 120, 120, 273, 321, 362, 362, 364, 364, 373, 373, 386, 386, 666, 693, 719, 758]}}, "density_of_states": {"bin_width_cm-1": 40, "percent_of_modes": [0, 3, 14, 8, 8, 6, 3, 4, 5, 6, 8, 9, 4, 4, 6, 3, 5, 3, 0]}, "mean_frequency_cm-1": 338, "mean_frequency_by_element_cm-1": {"Ag": 127, "Cu": 165, "Ga": 237, "O": 484}, "debye_temperature_of_the_mean_frequency_K": 648, "widest_gap_cm-1": 29, "branch_groups": [{"branches": 20, "range_cm-1": [0, 541], "kinetic_energy_percent": {"O": 41, "Ga": 30, "Ag": 15, "Cu": 14}}, {"branches": 4, "range_cm-1": [570, 758], "kinetic_energy_percent": {"O": 94}}], "zero_point_energy_meV_per_atom": 62.8, "vibrational_free_energy_meV_per_atom": {"50 K": 63, "100 K": 61, "200 K": 50, "298 K": 32, "600 K": -60, "1000 K": -238}, "vibrational_entropy_J_per_K_mol_atoms": {"50 K": 1.7, "100 K": 5.8, "200 K": 14.2, "298 K": 21.2, "600 K": 36.3, "1000 K": 48.5}, "isochoric_heat_capacity_J_per_K_mol_atoms": {"50 K": 3.7, "100 K": 8.6, "200 K": 15.6, "298 K": 19.5, "600 K": 23.3, "1000 K": 24.3}, "isochoric_specific_heat_at_298_K_J_per_g_K": 0.415, "mean_on_site_force_constant_N_per_m": {"Ag": 143, "Cu": 168, "Ga": 276, "O": 237}, "rms_displacement_along_one_axis_at_298_K_Å": {"Ag": 0.086, "Cu": 0.099, "Ga": 0.065, "O": 0.07}, "rms_displacement_along_one_axis_at_0_K_Å": {"Ag": 0.039, "Cu": 0.047, "Ga": 0.036, "O": 0.05}, "rms_displacement_by_axis_at_298_K_Å": {"Ag": {"c": 0.064, "perpendicular to c": 0.095}, "Cu": {"c": 0.06, "perpendicular to c": 0.114}, "Ga": {"c": 0.072, "perpendicular to c": 0.061}, "O": {"c": 0.066, "perpendicular to c": 0.072}}}, "structure": {"cell": {"a": 2.976, "c": 11.924}, "sites": [["Ag", "1a", 0, 0, 0], ["Cu", "1d", "1/3", "2/3", 0.5], ["Ga", "2i", "2/3", "1/3", 0.2605], ["O", "2g", 0, 0, 0.1763], ["O", "2h", "1/3", "2/3", 0.3449]], "relaxed_in": "r²SCAN", "starting_structure": "a calculated one from the Open Quantum Materials Database"}, "ground_state": {"method": "r²SCAN", "program": "dft", "energy_above_hull_meV_per_atom": 31, "magnetic_order": "none"}, "notes_on_the_results": {"notes": ["The zone's boundary is listed only where a wave doubles the cell. The softest mode there has 52% of its kinetic energy on Ga, 25% on Cu and 23% on O, and moves the atoms mostly perpendicular to c."]}, "run_times": {"this_property": ["r²SCAN single point (8 atoms, 768 k-points): 23 s on 4 vCPUs (AMD EPYC).", "r²SCAN single point, 59 runs: from 16 s (8 atoms, 768 k-points) to 1.7 min (32 atoms, 192 k-points) on 16 vCPUs (AMD EPYC), summing to 53 min.", "r²SCAN DFPT permittivity and Born charges with their ground state (8 atoms, 363 k-points, further k-points of its own for the field's response): 15 s on 16 vCPUs (AMD EPYC).", "phonopy, phonon spectrum and thermal properties from given force constants (8 atoms): 2 s on 4 vCPUs (AMD EPYC).", "phonopy, phonon density of states from given force constants (8 atoms): 1 s on 4 vCPUs (AMD EPYC).", "phonopy, phonon dispersion from given force constants (8 atoms): 2 s on 4 vCPUs (AMD EPYC).", "Together these used 14 vCPU-hours."]}}